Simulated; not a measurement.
{"formula": "Nb2P4O15", "space_group": "P2_1", "property": "point defect", "of": {"defect": "Hf on Nb's site", "site": ["Nb", "2a", 0.1961, 0, 0.4017]}, "method": {"name": "r²SCAN supercell at one k-point, searched from several starting structures in PBEsol, corrected for its size, and set against HSE06's band edges", "program": "VASP 6.6.1, with our DFT code for the band edges and the permittivity, and pydefect 0.10.1 for the correction", "known_error": "Twenty-four acceptors' levels were 0.26 eV from measured ones on average, and mostly too deep; formation energies were 0.5 eV off for Schottky and Frenkel pairs, nearly all in halides, and a like calculation of neutral oxygen vacancies was 0.8 eV off."}, "notes": ["This Hf has no valence electron left to give once the defect's charge is −1, so at +1 the further holes are on the host's atoms. Only the nearest neighbours are listed, so longer bonds may be left out.", "Spin–orbit coupling is left out, though it is strong in the 5d shell of Hf, so any level or spin that involves that shell is less sure.", "The remaining notes are on the crystal's structure and ground state.", "In a wide-gap oxide of Ti, V, Nb, Ta, Mo or W, the gap in r²SCAN is typically 0 to 15% below the measured edge of absorption, by our tests."], "caution": "Some of these results are doubtful; see the notes after them.", "structure": {"cell": {"a": 8.435, "b": 6.649, "c": 10.951, "beta": 105.79}, "sites": [["Nb", "2a", 0.1961, 0, 0.4017], ["Nb", "2a", 0.2158, 0.9766, 0.8975], ["P", "2a", 0.1732, 0.6731, 0.1432], ["P", "2a", 0.1901, 0.2971, 0.6577], ["P", "2a", 0.413, 0.6149, 0.6113], ["P", "2a", 0.4163, 0.3512, 0.1456], ["O", "2a", 0.0153, 0.5566, 0.094], ["O", "2a", 0.0355, 0.4152, 0.5983], ["O", "2a", 0.1606, 0.2149, 0.3159], ["O", "2a", 0.1707, 0.809, 0.7769], ["O", "2a", 0.1735, 0.809, 0.2534], ["O", "2a", 0.1993, 0.2271, 0.7909], ["O", "2a", 0.2193, 0.1273, 0.5739], ["O", "2a", 0.2218, 0.7826, 0.0376], ["O", "2a", 0.2815, 0.7108, 0.5113], ["O", "2a", 0.3089, 0.1986, 0.0661], ["O", "2a", 0.319, 0.5193, 0.1975], ["O", "2a", 0.3451, 0.4425, 0.6823], ["O", "2a", 0.4463, 0.0215, 0.4294], ["O", "2a", 0.464, 0.957, 0.9143], ["O", "2a", 0.4818, 0.7692, 0.7213]], "relaxed_in": "r²SCAN", "starting_structure": "a calculated one from the Materials Project"}, "values": {"stable_charges": null, "transition_levels": null}, "ground_state": {"method": "r²SCAN", "program": "our DFT code", "energy_above_hull_meV_per_atom": 15, "magnetic_order": "none"}, "notes_on_the_results": {"notes": ["Charges from +3 to −1 were calculated, in a supercell of 84 atoms whose images lie 10.7 Å apart. There, at one mean-value k-point, away from Γ, VASP relaxed 17 defect structures with PBEsol, and then, with r²SCAN, the best at each charge that the defect held. A relaxation stops, often at its first step in the second functional, once it is predicted to gain under 4 meV more in the first or 8 meV in the second, and that gain is counted. One that runs out of steps may have up to 50 meV left. The size correction (after Kumagai and Oba) uses a static permittivity of 6.6 to 8.3 by axis. Of three sites it is on the one that is lowest at a charge of −1, by 0.01 and 0.08 eV in PBEsol. Its other charges were started only there, and on another site its levels may differ. Of the four sites that Nb has, only three were calculated.", "The band edges are HSE06's, by our DFT code, 5.3 eV apart. Aligned by the mean electrostatic potential, HSE06's valence-band top lies 0.81 eV below r²SCAN's, and its conduction-band bottom 0.46 eV above r²SCAN's, whose gap is 4.08 eV with the supercell's settings. Unless it is said below, a deep level stays put while those edges move, so its depth changes by that edge's shift.", "The defect's levels aren't settled, since at a charge of +3 a run didn't finish or didn't settle.", "The study goes on without counting those runs of the defect, so none of the numbers below is settled. That leaves no calculated state at a charge of +3, though one there may be stable. It may lie far lower, so any formation energy below may be far too high, and any charge beyond those that were calculated is a guess. As the Fermi level rises through the gap, the defect's charge goes from +2 to +1, then 0, then −1. (+2/+1) lies 1.81 eV above the valence-band top and 3.53 eV below the conduction-band bottom. (+1/0) lies 2.71 eV above the valence-band top and 2.63 eV below the conduction-band bottom. (0/−1) lies 3.24 eV above the valence-band top and 2.10 eV below the conduction-band bottom. A missing state could only deepen the acceptor level.", "At a charge of −1, it has 5 O at 1.78 to 2.13 Å, where Nb had 5 O at 1.69 to 2.05 Å. At a charge of 0, with one unpaired electron and 86% of the atoms' spin on one O, it has 6 O at 2.00 to 2.15 Å, where Nb had 6 O at 1.69 to 2.28 Å. At a charge of +1, it has 6 O at 2.02 to 2.11 Å, where Nb had 6 O at 1.69 to 2.28 Å, and 2 O atoms have moved 0.7 to 0.8 Å off their sites, and two O have formed a bond of 1.38 Å. At a charge of +2, with one unpaired electron and 94% of the atoms' spin on two O, it has 6 O at 2.01 to 2.35 Å, where Nb had 5 O at 1.69 to 2.05 Å, and one O atom has moved 0.8 Å off its site, and two O have formed a bond of 1.33 Å.", "Formation energy, not settled: 1.93 eV with the Fermi level in mid-gap (−2.55 eV at the valence-band top and −0.13 eV at the conduction-band bottom), under the conditions of growth that favour the defect most, with chemical potentials, counted from the elements at 0 K, of −11.84 eV for Hf and −8.82 eV for Nb, in equilibrium with O₂ gas at 1000 K and 1 bar, solid P₂O₅ from the Materials Project, solid Nb₅O₂(PO₄)₇ and solid HfNb(PO₄)₃ from the Materials Project. Where the energy is below zero, the defect would form until it had moved the Fermi level. These energies put the crystal 15 meV per atom above its competing phases of other formulas, which is within the functional's error, so it is taken as level with them, which narrows the chemical potentials' range or fixes them.", "At a charge of −1 the defect can capture a hole from the valence-band top, which frees 3.24 eV. Its luminescence isn't settled, since its levels aren't, so these numbers are only for information. The atoms then move, by 4.3 amu^½ Å in mass-weighted distance, and give 1.55 eV to phonons, so the emission peaks at 1.69 eV. Of that relaxation, 0.39 eV is the correction for the cell's size, mostly for the ions' polarisation beyond it. The motion and its forces are only those within the cell. By the forces that set off that motion, the phonons' mean energy is 84 meV, and so the Huang–Rhys factor is 18. That makes the band 0.85 eV wide at half its height in the cold, and 0.88 eV at 300 K. The two states' parabolas cross 0.46 eV up, which is the classical barrier to capture without light. Any error in HSE06's gap passes into these energies.", "At a charge of −1 at least one starting structure didn't settle, or rearranged the whole cell, and is left out. Where Hf has a partly filled d or f shell, its levels are less sure, since r²SCAN misplaces such a shell.", "The remaining notes are on the crystal's structure and ground state.", "The crystal's relaxation began in space group P1 with 42 atoms in the primitive cell, and ended within 0.03 Å of the higher symmetry of space group P2_1."]}, "run_times": {"this_property": ["Our DFT code, r²SCAN single point, 2 runs (42 atoms): 22 s (18 k-points) and 73 s (72 k-points) on 16 vCPUs (Intel Xeon).", "Our DFT code, HSE06 single point with band energies (42 atoms, 12 k-points, bands at 1 k-point): 7.6 min on 16 vCPUs (Intel Xeon).", "Our DFT code, r²SCAN single point with band energies (42 atoms, 45 k-points, bands at 4 k-points): 46 s on 16 vCPUs (Intel Xeon).", "Our DFT code, r²SCAN DFPT Γ-point phonons, permittivity and Born charges with their ground state (42 atoms, 18 k-points, further k-points of its own for the field's response): 4.5 min on 16 vCPUs (AMD EPYC).", "pydefect, finite-size charge corrections, 17 runs: 2 to 3 s each on 4 vCPUs, summing to 35 s.", "Its runs, timed or not, include those on the perfect crystal, and any on an element, but not those behind its hull of competing phases."]}}